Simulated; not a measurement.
{"formula": "Si", "space_group": "Cmcm", "property": "point defect", "of": {"defect": "As on Si's site", "site": ["Si", "8f", 0, 0.2427, 0.0549]}, "method": {"name": "r²SCAN supercell at one k-point, searched from several starting structures in PBEsol, corrected for its size, and set against HSE06's band edges", "program": "VASP 6.6.1, with our DFT code for the band edges and the permittivity, and pydefect 0.10.1 for the correction", "known_error": "Twenty donors' levels were 0.15 eV from measured ones on average, but the seven deeper than 0.1 eV were 0.4 off and the worst 1.4; formation energies were 0.5 eV off for Schottky and Frenkel pairs, nearly all in halides, and a like calculation of neutral oxygen vacancies was 0.8 eV off."}, "notes": ["Only the nearest neighbours are listed, so longer bonds may be left out."], "caution": "Some of these results are doubtful; see the notes after them.", "structure": {"cell": {"a": 3.83, "b": 10.719, "c": 12.685}, "sites": [["Si", "8f", 0, 0.0287, 0.0906], ["Si", "8f", 0, 0.2427, 0.0549], ["Si", "8f", 0, 0.4287, 0.1573]], "relaxed_in": "r²SCAN", "starting_structure": "a calculated one from the Materials Project"}, "values": {"host_band_gap_eV": 1.03, "stable_charges": [1, 0], "further_charges_may_be_stable": true, "transition_levels": [{"charges": "+1/0", "above_valence_band_eV": 1.0, "below_conduction_band_eV": 0.03, "kind": "shallow donor"}], "formation_energy_with_fermi_level_at_valence_band_top_eV": {"+1": 0.07, "0": 1.07}, "formation_energy_with_fermi_level_in_mid_gap_eV": 0.59, "growth_for_these_energies": {"favours_the_defect": "most", "chemical_potentials_from_elements_at_0_K_eV": {"As": -0.36, "Si": 0.11}, "in_equilibrium_with": ["solid SiAs (structure by analogy)"]}}, "measured": ["Measured on Si (Fd-3m): defect level below the conduction band 0.054 eV (for As, donor, shallow).", "Measured on Si (Fd-3m): defect level below the conduction band 53.7 meV (single crystal, for As, donor).", "Measured on Si (Fd-3m): defect level below the conduction band 53.76 meV, or 0.05376 eV (for As, donor, optical ionisation energy).", "Measured on Si (Fd-3m): defect level below the conduction band 53 meV, or 0.053 eV (for As, shallow donor).", "Measured on Si (diamond, Fd-3m): defect level below the conduction band 0.054 eV (for As, donor).", "Measured on Si (Fd-3m): defect level below the conduction band 0.05 eV (for As, donor, approximate)."], "ground_state": {"method": "r²SCAN", "program": "our DFT code", "energy_above_hull_meV_per_atom": 110, "magnetic_order": "none"}, "notes_on_the_results": {"notes": ["Charges from +1 to −1 were calculated, in a supercell of 60 atoms whose images lie 10.7 Å apart. There, at one mean-value k-point, away from Γ, VASP relaxed eleven defect structures with PBEsol, and then, with r²SCAN, the best at each charge that the defect held. A relaxation stops, often at its first step in the second functional, once it is predicted to gain under 4 meV more in the first or 8 meV in the second, and that gain is counted. One that runs out of steps may have up to 50 meV left. The size correction (after Kumagai and Oba) uses a static permittivity of 10.4 to 12.9 by axis. Of three sites it is on the one that is lowest at a charge of +1, by 0.00 and 0.07 eV in PBEsol. Its other charges were started only there, and on another site its levels may differ.", "Aligned by the mean electrostatic potential, HSE06's valence-band top lies 0.24 eV below r²SCAN's, and its conduction-band bottom 0.08 eV above r²SCAN's, whose gap is 0.71 eV with the supercell's settings. Unless it is said below, a deep level stays put while those edges move, so its depth changes by that edge's shift.", "The level (+1/0) is shallow: no deeper state of its electron was found by a search that began in PBEsol, and a hydrogen-like model with a calculated band mass of 0.3 free-electron masses binds it by roughly 0.031 eV.", "At a charge of +1, it has 4 Si at 2.40 to 2.45 Å, where Si had 4 Si at 2.34 to 2.38 Å.", "This form of Si lies 0.11 eV per atom above the element's lowest. Its atoms come from and go to the crystal itself, so that is their chemical potential, in any competing compound too.", "At a charge of −1 the extra electrons spread widely from each of the search's usual starting structures that settled in PBEsol, whose conduction band lies too low. So four distorted starting structures were relaxed again at a k-point where that band lies 0.45 eV higher. The lowest structure that kept those electrons localised wasn't the best at that charge back at the usual k-point. A DX centre isn't ruled out.", "With the Fermi level at the valence-band top, the formation energy is 2.46 eV at a charge of −1. By these runs that charge is never stable, and in a larger cell the defect may not keep it.", "The remaining notes are on the crystal's structure and ground state.", "Another structure of this formula, a measured one (COD 4104917) in space group Fd-3m, lies 110 meV per atom below the crystal.", "At its size, the gap in r²SCAN is typically 20 to 40% too narrow, by our tests, and can be under half the real one."]}, "run_times": {"this_property": ["Our DFT code, r²SCAN single point (12 atoms, 40 k-points): 6 s on 4 vCPUs (AMD EPYC).", "Our DFT code, HSE06 single point with band energies (12 atoms, 96 k-points, bands at 2 k-points): 2.2 min on 16 vCPUs (AMD EPYC).", "Our DFT code, r²SCAN single point with band energies (12 atoms, 96 k-points, bands at 4 k-points): 9 s on 4 vCPUs (AMD EPYC).", "Our DFT code, r²SCAN DFPT Γ-point phonons, permittivity and Born charges with their ground state (12 atoms, 180 k-points, 640-point k-mesh for the density and further k-points of its own for the field's response): 2.1 min on 16 vCPUs (AMD EPYC).", "pydefect, finite-size charge corrections, 12 runs: 2 s each on 4 vCPUs (Intel Xeon), summing to 24 s.", "Its runs, timed or not, include those on the perfect crystal, and any on an element, but not those behind its hull of competing phases."]}}